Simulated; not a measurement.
{"formula": "Cu2InCrO4", "space_group": "P-3m1", "property": "effective masses", "method": {"name": "r²SCAN+U without spin–orbit coupling or phonons, as the bare bands' conductivity masses, averaged over each edge's carriers at 300 K", "program": "The DFT code and BoltzTraP2 26.3.1", "known_error": "We have no test on magnets, whose masses depend strongly on the functional and the U."}, "notes": ["A carrier's mass is the harmonic mean over directions.", "The distance to the next band is the least at one k-point, among the states within 0.1 eV of the edge.", "A density-of-states mass is that of one band with both spins which would hold as many carriers.", "Spin–orbit coupling on its heavy atoms can change the masses markedly.", "The moments are held in their order, which a real crystal may have lost at 300 K. Another order, even of nearly the same energy, can halve or double a heavy mass.", "These masses can depend strongly on the U, and with the same U two codes differed by a quarter in one of our tests. Real carriers in such a crystal may hop as small polarons, which are left out.", "Coordinates of k are in the reciprocal axes of the conventional cell.", "The remaining notes are on the crystal's structure and ground state.", "r²SCAN binds monovalent Cu in oxides too weakly against divalent Cu and the metal, by about 0.1 eV for each Cu atom in our test against measurement. So it makes Cu₂O unstable against CuO and Cu, though the real one is stable.", "In our tests on oxides, the gap in r²SCAN with a U missed measured ones by 0.5 eV on average, and was about as often too wide as too narrow.", "r²SCAN+U can choose the wrong magnetic order, or give one to a crystal that really has none."], "caution": "Some of these results are doubtful; see the notes after them.", "structure": {"cell": {"a": 3.148, "c": 11.464}, "sites": [["Cu", "2d", "1/3", "2/3", 0.2597], ["In", "1a", 0, 0, 0], ["Cr", "1b", 0, 0, 0.5], ["O", "2d", "1/3", "2/3", 0.0993], ["O", "2d", "1/3", "2/3", 0.4186]], "relaxed_in": "r²SCAN+U (U = 1 eV on Cr)", "starting_structure": "a calculated one from the Open Quantum Materials Database"}, "values": {"electron_mass_mₑ": 0.56, "electron_masses_by_direction_mₑ": {"in the ab plane": 0.48, "along c": 0.82}, "electron_density_of_states_mass_mₑ": 0.35, "effective_density_of_conduction_states_at_300_K_per_cm3": 5.2e+18, "conduction_bottom_at": "Γ", "distance_to_the_next_conduction_band_of_its_spin_eV": 1.92, "distance_to_the_conduction_bottom_of_the_other_spin_eV": 0.14, "hole_mass_mₑ": 2.8, "hole_masses_by_direction_mₑ": {"in the ab plane": 2.2, "along c": 5.7}, "hole_density_of_states_mass_mₑ": 8.8, "effective_density_of_valence_states_at_300_K_per_cm3": 6.5e+20, "valence_top_at": "near k = (0.41, 0.19, 0)", "distance_to_the_next_valence_band_of_its_spin_eV": 0.0, "distance_to_the_valence_top_of_the_other_spin_eV": 0.08}, "ground_state": {"method": "r²SCAN+U", "program": "dft", "energy_above_hull_meV_per_atom": 56, "magnetic_order": "ferromagnetic", "kind_of_order_is_decided_in_this_method": false}, "notes_on_the_results": {"notes": ["The gap of these bands, 1.03 eV, is well under HSE06's, 2.14, but HSE06 can overstate the gaps of such compounds, so either may be the nearer.", "The remaining notes are on the crystal's structure and ground state.", "The magnetic order is undecided, since the lowest states are too close to rank with confidence.", "The gap depends on the order: in r²SCAN+U and on the same k-points, another state, with opposed spins and no net moment, has a gap that is 0.09 eV wider."]}, "run_times": {"this_property": ["r²SCAN+U single point with band energies, 5 runs (8 atoms, 576 k-points, spin-polarised): from 11 s (bands at 77 k-points) to 21 s (bands at 320 k-points) on 16 vCPUs (AMD EPYC), summing to 92 s.", "r²SCAN+U single point with band energies (8 atoms, 576 k-points, bands at 1 k-point, spin-polarised): 24 s on 4 vCPUs (AMD EPYC).", "BoltzTraP2, band interpolation and Boltzmann transport (8 atoms, 6 bands, 540 irreducible k-points): 16 s on 4 vCPUs (AMD EPYC).", "Together these used 27 vCPU-minutes."]}}